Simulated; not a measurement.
{"material": "A free film of tetragonal (P4₂/nmc) HfO2 with (101) faces, 3 layers of cations thick, at its crystal's own lattice, bare", "series": ["A free film of tetragonal (P4₂/nmc) HfO2 with (101) faces, at its crystal's own lattice, bare. What changes is the thickness.", "A free film of HfO2 with faces that come from the fluorite cube's {111}, 3 layers of cations thick, at its crystal's own lattice, bare. What changes is the phase and its face.", "A free film of a compound in the phase tetragonal (P4₂/nmc) with (101) faces, 3 layers of cations thick, at its crystal's own lattice, bare. What changes is the compound.", "A free film of tetragonal (P4₂/nmc) HfO2 with (101) faces, 3 layers of cations thick, bare. What changes is the strain.", "A free film of tetragonal (P4₂/nmc) HfO2 with (101) faces, 3 layers of cations thick, at its crystal's own lattice, with both faces ended alike. What changes is the ending."], "method": "Plane-wave PAW DFT in VASP 6.6.1, with static nuclei and a 600 eV cutoff, on a neutral periodic film of Hf12O24 with 14 Å of vacuum and a dipole correction. It was cut from the crystal's r²SCAN+rVV10 structure (indexed on a cell of 3.565, 3.565 and 5.157 Å at 90.0°, 90.0° and 90.0°), with a face of 7.131 × 7.212 Å at 60.4°. Energies are on a 1×2 k-mesh that is shifted off Γ. Levels are on a 2×2 one with Γ, which can miss a band's edge, and so are HSE06's energies, as differences from r²SCAN+rVV10's. One-shot HSE06 is HSE06's energy and levels on r²SCAN+rVV10's orbitals, without self-consistency. There is no vibrational energy, substrate or electrode. The learned potential PET-MAD, with an electrostatic term of ours, relaxed 248 arrangements of a face on 1 cut between the layers of cations, with the inside held, and then 10 whole films. It also relaxed 4 starts made from the forms that like films take at another thickness or strain, in a smaller cell or in a like compound. With steps from PET-MAD, r²SCAN+rVV10 relaxed 2 structures, and this is the lowest that keeps the phase. The others ended -0.26 eV from it. No larger cell was searched, and no other phase unless this film or a like one fell into it. Every atom was free, with no symmetry. The other functionals' values are single points on that structure and on its crystal's. By our own marks, a film keeps its phase if at most a twentieth of its middle layers' bonds break, as few are new, and as vectors they lie within 0.3 Å of the crystal's on average, and keep 40% of the differences between their lengths. A bond that moves by over 1.2 Å counts as broken.", "known_errors": ["r²SCAN+rVV10's bare surface energies, as means over Wulff shapes, against 17 measured on oxides, nearly all by calorimetry on powders: 28% off on average (our mark is 25%), and 7 are too large in size; the changes between them are 79% off (mark 50%), and 37 of 49 go the right way. This missed our marks. The measurements disagree too: monoclinic ZrO2 has 3.45 J/m² by its heat of solution (Radha et al., 2009), and 1.93 by that of adsorbing water (Drazin and Castro, 2015).", "r²SCAN+rVV10's shifts of the outer atoms, against 18 from diffraction on TiO2, Al2O3, MgO and ZnO: 64% off on average (our mark is 40%), and 12 are too large in size; 16 of 18 have the right sign. This missed our marks.", "The crystals' ionisation energies in HSE06, one-shot or self-consistent, against 9 from photoemission on oxides and GaN: 7% off on average (our mark is 10%), and 3 are too large in size; the changes between them are 71% off (mark 50%), and 24 of 27 go the right way. This missed our marks.", "A search with twice the effort, from another seed, found a lower form, by over 0.02 J/m², in 0 of 40 bare films that keep their phase. The largest gain was 0.00 J/m², or 0% of their mean surface energy.", "The records give the forms so found, but a film with no such start may have missed as much.", "In PBEsol, Quantum ESPRESSO's energies for each area differ from VASP's by 1.1% on average, in 82 of our bare films.", "On average over the 348 of our bare HfO2 films that had both, one-shot HSE06 differs from self-consistent HSE06 by 0.3% in the energy for each area, +0.05 eV (+0.6%) in the ionisation energy and +0.13 eV (+2.5%) in the gap.", "Another code, our DFT code, with its own PAW files, puts the polar, antipolar and tetragonal crystals' r²SCAN+rVV10 energies over the monoclinic's within 2.1 meV per cation of VASP's, and within 3.5%."], "doubts": ["Some of these results are doubtful; see the notes after them."], "thickness_at_the_crystal's_density_nm": 0.88, "r²SCAN+rVV10_phase": "Of the 64 bonds that its middle has as cut, it has broken 0, and it has made 0 new. As vectors they lie 0.09 Å from the crystal's, and have 75% of the differences between their lengths. The coordination there is 7.3. So it keeps its phase. It is only metastable, as another film that was found lies 0.26 eV a cell (21 meV per cation) lower in r²SCAN+rVV10, at the same lattice. Of the 64 bonds that that one's middle has as cut, it has broken 8, and it has made 0 new. As vectors they lie 0.49 Å from the crystal's, and have 113% of the differences between their lengths. The coordination there is 6.7. So it has left its phase, as it was cut. Of the compound's crystals that we calculated, each turned and strained to fit, the nearest to its middle is polar orthorhombic (Pca2₁), with the atoms a root-mean-square 0.11 Å off, and the next is rhombohedral (R3), at 0.24 Å.", "energies": {"about": "The film's energy over that of its crystal, for the area of its two faces, so it's their mean.", "surface_energy_J_per_m2": {"r²SCAN+rVV10": 1.543, "r²SCAN": 1.305, "PBEsol": 1.232, "LDA": 1.468, "one-shot HSE06": 1.193, "HSE06": 1.19, "spread_as_percent_of_the_main_value": 23}, "the_compound's_usual_phase": "monoclinic (P2₁/c)", "the_film's_energy_over_that_phase's_crystal_meV_per_cation": {"r²SCAN+rVV10": 845.3, "r²SCAN": 754.5, "PBEsol": 707.6, "LDA": 797.5, "one-shot HSE06": 710.1, "HSE06": 708.2}, "its_own_crystal's_part_of_that_meV_per_cation": {"r²SCAN+rVV10": 127.8, "r²SCAN": 147.5, "PBEsol": 134.8, "LDA": 114.6, "one-shot HSE06": 155.5, "HSE06": 154.7}}, "r²SCAN+rVV10_stress": {"about": "The film's stress beyond its crystal's, as the mean of its two faces. It's positive where a face would shrink, and x is along the cell's first axis.", "surface_stress_N_per_m": {"xx": 6.19, "yy": 5.33, "xy": 0.0}}, "levels_eV": {"the_top's_vacuum_over_the_bottom's": {"r²SCAN+rVV10": 0.0, "r²SCAN": 0.0, "PBEsol": 0.0, "LDA": 0.0, "HSE06": 0.0}, "about_the_edges": "Against the vacuum beside each face. The film's own edges are its last filled and first empty levels, wherever in the film they lie. The crystal's edges are those of the bulk, placed by the mean potential at the middle layers' cations, so they leave out surface states and confinement.", "the_film's_own_edges": {"r²SCAN+rVV10": {"top": {"ionisation_energy": 7.18, "electron_affinity": 2.35}, "bottom": {"ionisation_energy": 7.17, "electron_affinity": 2.35}, "gap": 4.82}, "one-shot HSE06": {"top": {"ionisation_energy": 7.92, "electron_affinity": 1.82}, "bottom": {"ionisation_energy": 7.92, "electron_affinity": 1.81}, "gap": 6.1}, "HSE06": {"top": {"ionisation_energy": 7.86, "electron_affinity": 1.88}, "bottom": {"ionisation_energy": 7.86, "electron_affinity": 1.88}, "gap": 5.98}}, "the_crystal's_edges": {"r²SCAN+rVV10": {"top": {"ionisation_energy": 7.7, "electron_affinity": 2.52}, "bottom": {"ionisation_energy": 7.7, "electron_affinity": 2.52}, "gap": 5.18}, "one-shot HSE06": {"top": {"ionisation_energy": 8.41, "electron_affinity": 2.06}, "bottom": {"ionisation_energy": 8.41, "electron_affinity": 2.06}, "gap": 6.35}, "HSE06": {"top": {"ionisation_energy": 8.37, "electron_affinity": 2.12}, "bottom": {"ionisation_energy": 8.37, "electron_affinity": 2.12}, "gap": 6.25}}, "a_triplet's_energy_over_this_state_in_r²SCAN+rVV10": "about 5.2. "}, "r²SCAN+rVV10_structure": {"about": "Coordinations are Hoppe's effective ones, with their weighted bond lengths. An anion's charge is Bader's, with its hydrogens'. A face's anions are those down to 1.2 Å under its outer layer of cations.", "space_group_within_0.05_A": "P2_1/m", "its_cut_leaves_two_like_faces": true, "the_crystal": {"coordination": 6.8, "bond_A": 2.143, "bader_charge_e": 2.68, "anions": ["8 O on 4 cations at 2.21 Å, -1.34 e"]}, "layers_of_cations_from_the_top": {"coordination": [6.3, 7.3, 6.3], "bond_A": [2.157, 2.152, 2.157], "bader_charge_e": [2.67, 2.68, 2.67]}, "spacings_between_them_A": [2.873, 2.873], "their_changes_from_the_crystal's_percent": [-2.0, -2.0], "each_face's_anions_and_any_foreign_ones_inside": {"top": ["4 O on 3 cations at 2.22 Å, -1.34 e", "4 O on 4 cations at 2.19 Å, -1.34 e"], "bottom": ["4 O on 3 cations at 2.22 Å, -1.34 e", "4 O on 4 cations at 2.19 Å, -1.34 e"]}, "cell_A": [[7.131, 0.0, 0.0], [3.565, 6.269, 0.0], [0.0, 0.0, 21.5]], "fractional_positions": {"O": "0.6203 0.2563 0.6736; 0.1203 0.2563 0.6736; 0.6428 0.7102 0.6658; 0.1428 0.7102 0.6658; 0.2841 0.9274 0.6048; 0.7840 0.9274 0.6048; 0.3103 0.3760 0.5941; 0.8103 0.3760 0.5941; 0.9534 0.5894 0.5391; 0.4534 0.5895 0.5391; 0.9771 0.0412 0.5298; 0.4771 0.0412 0.5298; 0.6192 0.2570 0.4702; 0.1192 0.2570 0.4702; 0.6439 0.7087 0.4609; 0.1439 0.7088 0.4609; 0.2873 0.9221 0.4059; 0.7873 0.9222 0.4059; 0.3123 0.3708 0.3952; 0.8122 0.3708 0.3952; 0.4539 0.5880 0.3342; 0.9539 0.5880 0.3341; 0.9778 0.0420 0.3264; 0.4777 0.0420 0.3264", "Hf": "0.9677 0.5604 0.6360; 0.4677 0.5604 0.6360; 0.9595 0.0760 0.6313; 0.4595 0.0760 0.6313; 0.3008 0.8939 0.5023; 0.8008 0.8939 0.5023; 0.2955 0.4043 0.4977; 0.7956 0.4043 0.4977; 0.6360 0.2222 0.3687; 0.1361 0.2221 0.3687; 0.6291 0.7378 0.3640; 0.1291 0.7378 0.3640"}}, "notes_on_the_results": {"doubts": ["No barrier towards the lower film was calculated, so this one may only rest on a shoulder on the way there."]}, "run_times": ["a crystal's r²SCAN+rVV10 relaxation in VASP, with steps from PET-MAD, 6 runs (12 atoms): 264 to 519 s each on 8 vCPUs (AMD EPYC).", "a search of the faces with the learned potential PET-MAD, 2 runs (36 atoms): 202 to 323 s each on 16 vCPUs (AMD EPYC, Intel Xeon).", "a film's r²SCAN+rVV10 relaxation in VASP, with steps from PET-MAD, 2 runs (36 atoms): 511 to 678 s each on 16 vCPUs (AMD EPYC).", "relaxations with the learned potential PET-MAD (36 atoms): 52 s on 8 vCPUs (AMD EPYC).", "a film's single points in VASP, in r²SCAN+rVV10, r²SCAN, PBEsol and the LDA, with Bader's charges by critic2 (36 atoms): 666 s on 16 vCPUs (AMD EPYC).", "a film's r²SCAN+rVV10 single point in VASP, as a triplet (36 atoms): 772 s on 16 vCPUs (AMD EPYC).", "a film's one-shot HSE06 single point in VASP, after one in r²SCAN+rVV10 (36 atoms): 541 s on 16 vCPUs (AMD EPYC).", "a film's HSE06 single point in VASP, after one in r²SCAN+rVV10 (36 atoms): 1,427 s on 32 vCPUs (AMD EPYC).", "a crystal's single points in VASP, in r²SCAN+rVV10, r²SCAN, PBEsol and the LDA, with Bader's charges by critic2, 2 runs (12 atoms): 244 to 288 s each on 8 vCPUs (AMD EPYC).", "a crystal's one-shot HSE06 single point in VASP, after one in r²SCAN+rVV10, 3 runs (12 atoms): 135 to 234 s each on 8 vCPUs (AMD EPYC).", "a crystal's HSE06 single point in VASP, after one in r²SCAN+rVV10, 3 runs (12 atoms): 583 to 1,363 s each on 32 vCPUs (AMD EPYC).", "a crystal's r²SCAN+rVV10 relaxation in VASP, with steps from PET-MAD, 3 runs (12 to 24 atoms): 415 to 482 s each on 16 vCPUs (AMD EPYC).", "a crystal's single points in VASP, in r²SCAN+rVV10, r²SCAN, PBEsol and the LDA, with Bader's charges by critic2 (12 atoms): 176 s on 16 vCPUs (AMD EPYC)."]}